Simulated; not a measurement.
{"formula": "MgCdS2", "space_group": "P3m1", "property": "spin–orbit splittings at the band edges", "method": {"name": "r²SCAN with spin–orbit coupling", "program": "dft", "known_error": "In our tests on 11 semiconductors with no atom heavier than tellurium, r²SCAN's split-off energies were typically 5% under the measured ones (in Carrier and Wei, arXiv:cond-mat/0403409), while its gaps are usually too narrow, and its spin splittings have had only one test against measurement (Sakano et al., arXiv:1205.3005)."}, "notes": ["The bands, and so the gap, were made self-consistent with spin–orbit coupling, with no atom moved.", "The remaining notes are on the crystal's structure and ground state.", "The gap in r²SCAN is typically 20 to 30% too narrow, by our tests."], "values": {"r²SCAN_gap_without_the_coupling_eV": 2.49, "r²SCAN_gap_with_the_coupling_eV": 2.48, "valence_top_at": "Γ", "conduction_bottom_at": "Γ", "valence_spin_splitting_meV": 0, "valence_spin_splitting_coefficient_α_eV_Å": "under 0.05", "conduction_spin_splitting_meV": 0, "conduction_spin_splitting_coefficient_α_eV_Å": "under 0.05"}, "structure": {"cell": {"a": 4.093, "c": 6.627}, "sites": [["Mg", "1a", 0, 0, 0], ["Cd", "1b", "1/3", "2/3", 0.4938], ["S", "1a", 0, 0, 0.6296], ["S", "1b", "1/3", "2/3", 0.1094]], "relaxed_in": "r²SCAN", "starting_structure": "a calculated one from the Open Quantum Materials Database"}, "ground_state": {"method": "r²SCAN", "program": "dft", "energy_above_hull_meV_per_atom": 16, "magnetic_order": "none"}, "notes_on_the_results": {"notes": ["Without the coupling, the valence edge at Γ has three levels within 220 meV. With it, the second pair of levels there lies 27 meV lower than the first, and the third 240 meV lower. The closest fit to one threefold level has a split-off energy of 46 meV. That doesn't count as a value, since unrelated levels can fit so small an energy by chance.", "Without the coupling, the conduction edge isn't a threefold level that lies clear of the other bands, so it gets no split-off energy.", "Spins at the valence edge: the band's two branches lie within 1 meV of each other. Near Γ they have no splitting that is linear in k, or one with a coefficient under 0.05 eV Å. The fit gives about 0.015, which is too small to be resolved here.", "Spins at the conduction edge: the band's two branches lie within 1 meV of each other. Near Γ they have no splitting that is linear in k, or one with a coefficient under 0.05 eV Å."]}, "run_times": {"this_property": ["r²SCAN+SOC single point with band energies (4 atoms, 144 k-points, with a search for the band edges over many further k-points): 10 s on 16 vCPUs (AMD EPYC)."]}}